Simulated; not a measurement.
{"material": "amorphous Al₅₀Si₅₀ oxynitride with 8% N", "nominal_atomic_percent": {"Al": 18.64, "N": 5.02, "O": 57.71, "Si": 18.64}, "how_its_cells_were_made": "The learned potential PET-MAD-S 1.6 cooled 6 melts of about 102 atoms (starting temperature 3800 to 4200 K) at 85 to 92 K/ps, with its pressure corrected to DFT's, to 45% of their starting temperature, and then to 300 K in a few ps. VASP, in r²SCAN+rVV10 without spin, then relaxed each glass's atoms and volume at 0 K. Springs kept the hot anions from pairing. So fast a quench leaves more disorder than a real glass has, and the composition may really crystallise or unmix.", "cell": "Number 2 of 6. One cell's values scatter about the glass's.", "atoms_in_the_cell": {"Al": 19, "N": 5, "O": 59, "Si": 19}, "structure": {"method": "A learned potential's quench, last relaxed in r²SCAN+rVV10 by our DFT code.", "cubic_cell_side_angstrom": 10.795, "positions_angstrom": {"Al": [[10.39, 6.83, 10.6], [6.14, 3.43, 8.39], [6.82, 6.2, 4.71], [2.98, 2.26, 3.65], [7.93, 6.63, 1.55], [1.57, 0.52, 7.65], [9.18, 3.69, 4.24], [1.8, 8.47, 0.98], [9.45, 1.8, 10.1], [7.44, 6.13, 9.71], [9.65, 1.96, 2.3], [0.43, 0.98, 4.79], [3.23, 10.37, 5.29], [10.21, 8.88, 3.35], [4.95, 4.14, 5.46], [2.22, 7.75, 3.71], [8.25, 10.41, 0.96], [6.28, 8.64, 9.93], [7.14, 0.44, 8.04]], "N": [[7.26, 0.86, 6.21], [1.75, 10.32, 0.59], [6.24, 3.49, 6.6], [8.71, 1.31, 8.45], [2.47, 2.01, 1.89]], "O": [[2.92, 7.92, 7.91], [5.56, 5.19, 4.27], [0.91, 8.34, 2.59], [4.85, 10.58, 5.74], [6.5, 7.3, 6.01], [7.44, 2.83, 4.35], [0.99, 4.28, 2.06], [8.54, 9.12, 2.33], [10.56, 2.94, 8.76], [0.66, 10.77, 8.96], [9.61, 6.64, 1.33], [5.79, 1.56, 8.71], [6.31, 2.92, 1.97], [7.12, 7.41, 0.2], [4.3, 3.43, 8.83], [0.19, 5.29, 10.04], [6.12, 0.73, 3.66], [7.09, 4.59, 9.12], [10.68, 2.22, 0.86], [2.27, 6.06, 3.48], [8.38, 0.88, 2.11], [8.18, 2.7, 0.07], [6.64, 7.3, 8.63], [10.58, 10.34, 4.17], [2.18, 7.35, 10.45], [8.85, 3.6, 2.43], [7.14, 9.44, 4.66], [0.28, 1.37, 6.63], [3.46, 9.13, 4.04], [3.82, 4.8, 6.57], [10.32, 2.25, 3.93], [7.28, 7.11, 3.21], [9.75, 7.58, 4.41], [3.08, 1.32, 7.91], [10.71, 4.95, 4.36], [3.31, 8.09, 1.91], [3.8, 1.19, 10.45], [4.67, 2.73, 4.14], [4.02, 10.73, 1.96], [6.49, 9.58, 7.9], [8.62, 8.34, 7.13], [4.55, 8.43, 9.95], [8.41, 5.3, 4.8], [2.28, 0.93, 4.64], [9.21, 6.84, 9.18], [1.8, 3.3, 10.41], [9.72, 0.07, 10.78], [2.13, 3.58, 4.35], [0.35, 8.16, 7.76], [9.04, 2.97, 6.25], [1.7, 7.72, 5.44], [7.08, 10.08, 10.53], [2.05, 9.95, 6.6], [0.07, 8.57, 10.71], [3.91, 5.9, 9.08], [1.85, 4.44, 8.11], [10.0, 6.12, 6.68], [5.8, 9.02, 2.46], [7.35, 5.11, 0.91]], "Si": [[7.0, 8.14, 7.28], [4.16, 1.75, 9.0], [1.41, 4.76, 3.56], [1.34, 3.0, 1.14], [9.8, 6.16, 5.08], [2.95, 0.65, 0.95], [9.8, 2.1, 7.48], [6.12, 2.32, 3.43], [1.74, 8.31, 6.91], [7.65, 3.58, 1.27], [0.87, 4.09, 9.33], [9.75, 7.36, 7.71], [7.19, 8.76, 3.22], [0.37, 10.15, 10.41], [3.44, 4.72, 8.1], [4.21, 9.25, 2.53], [7.4, 2.5, 6.0], [3.41, 7.44, 9.41], [6.32, 0.0, 5.13]]}}, "density": {"method": "The volume that VASP's r²SCAN+rVV10 gave after the learned potential's quench.", "known_error": "It was 4% from the measured density (root mean square) in 45 oxide glasses and dense films.", "g_per_cm3": 2.72}, "thermal_conductivity": {"method": "Calculated by the harmonic theory of Allen and Feldman, in r²SCAN+rVV10 without spin, by our plane-wave PAW DFT code. That relaxed the cell's atoms again at its volume, to 0.003 eV/Å, and found its force constants by perturbation theory, at 500 eV and Γ. They were interpolated to 4×4×4 wavevectors, with the long-ranged forces of the Born charges. A mode's diffusivity sums its couplings to the others by the heat flux, and we gave that sum's delta function a Gaussian's standard deviation of 1.5 meV, which is four spacings of the lower half of the modes. The modes have Bose–Einstein statistics, and the structure is frozen at every temperature. Anharmonicity, the long free paths of sound waves, any electrons' heat and a film's interfaces are left out.", "known_error": "It usually reads low, and it failed its check on films. For about 55 bulk oxide glasses at room temperature, it gave a median 0.8 of the measured value, and 0.65 to 1.1 for eight in ten. About a quarter of those were measured as diffusivities, which we multiplied by our own heat capacities. For 19 oxide and nitride films the median was 0.8 too, but that range was 0.5 to 1.6, and it predicted the changes between one laboratory's films no better than assuming none. In–Zn and In–Ga–Zn oxides read 0.45 to 0.75, and no oxide of Hf or Zr could be checked. Other temperatures are nearly unchecked, and the cold values can be much lower still, as Si₃N₄'s was at 100 K.", "cautions": ["Some of these results are doubtful; see the notes after them."], "at_300_k_w_per_m_k": 1.19, "along_x_y_and_z_at_300_k_w_per_m_k": [1.07, 1.27, 1.22], "by_temperature_w_per_m_k": {"100 K": 0.539, "150 K": 0.787, "200 K": 0.966, "250 K": 1.09, "300 K": 1.19, "400 K": 1.31, "500 K": 1.39, "600 K": 1.44}, "notes_on_the_results": {"cautions": ["In this cell, some interpolated modes away from Γ are imaginary, and are left out.", "In this cell, halving or doubling the Gaussian changes the value at 100 K by 12%.", "It had an imaginary mode of 10.7 cm⁻¹ at Γ, and was pushed along that and relaxed again."]}}, "dielectric_response": {"method": "Perturbation theory in r²SCAN+rVV10 by our DFT code, on a shifted 2×2×2 mesh, with the ions' part from the harmonic modes at Γ. One soft mode can dominate that part in a cell.", "known_error": "These weren't themselves checked against measurements. In 356 oxide cells both constants were a median 2% above those of a method in VASP, whose static constant erred by about 25% against measured oxides. That one was 1.6 to 1.8 times too high for five of nine films with much La or Zr, and only 0.4 to 0.6 of the four highest measured constants, those of Nb₂O₅, SrTa₂O₆, LaLuO₃ and a bismuth borate.", "electronic_dielectric_constant": 2.61, "static_dielectric_constant": 6.74, "mean_born_charges_e": {"Al": 2.76, "N": -2.02, "O": -1.74, "Si": 3.19}}, "run_times": ["r²SCAN+rVV10 relaxation, perturbation theory with a field and Allen–Feldman sums in our DFT code (102 atoms): 734 s on 16 vCPUs (AMD EPYC)."]}